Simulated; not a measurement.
{"property": "XPS core-level shifts at a defect", "host": "SiGe, ordered as zinc blende (the real alloy is random)", "formula": "SiGe", "space_group": "F-43m", "defect": "B on a site of Ge next to Sb on a site of Si", "symbol": "B_Ge–Sb_Si(0)", "charge": 0, "series": ["Core-level shifts of B in SiGe, ordered as zinc blende (the real alloy is random)", "Core-level shifts of Sb in SiGe, ordered as zinc blende (the real alloy is random)", "Core-level shifts of the host's atoms around a guest on a site of Ge next to Sb on a site of Si in SiGe, ordered as zinc blende (the real alloy is random)"], "method": "Every value is calculated by DFT, and not measured, in the plane-wave PAW program VASP 6.6.1. The cell has 216 sites, on a lattice from r²SCAN in our DFT code, with one mean-value k-point, a cutoff of 410 eV, a finer grid for the density than usual and the PAW files B_GW, Ge_GW, Sb_d_GW and Si_GW. The Ge that gets a hole has Ge_d_GW instead, whose d shell is in the valence, both with the hole and without, but not in the relaxation or the table of atoms. The start is the lowest state of this charge in an earlier search of many sites, shapes and spins, in r²SCAN and HSE06. Its relaxation is in the meta-GGA r²SCAN, as a closed shell. That state's bonds, charges and core levels are used to choose at most three atoms, within 5.5 Å of the defect. On that structure, r²SCAN, the screened hybrid HSE06 and the GGA PBEsol give each one's binding energy as the difference of two total energies (ΔSCF), without and with a whole core hole. Its electron leaves the cell, the valence electrons relax, and the atoms and the other core electrons are held. The hole has no spin, and there is no spin–orbit coupling. Such an energy holds a constant of the PAW file, so only its shift is given, from a reference in the same supercell. Our own code aligns each cell with the perfect one by its far atoms' core levels, and takes out the potential of a charged defect's images, as Kumagai and Oba's point charges (Phys. Rev. B 89, 195205) in the crystal's calculated static permittivity. Bader charges are from critic2, with the smooth valence density summed in the whole density's basins, so they can differ from all-electron ones. The warm-ups start from neutral atoms' density, which in a charged cell draws a harmless warning from VASP's mixer (BRMIX).", "definitions": "A positive shift is to a higher binding energy. It's that between two peaks of one sample, with one Fermi level, in the limit of few defects. A defect that moves the Fermi level also moves all the peaks together, which isn't counted. A charged defect's own potential is counted, with no screening by free carriers or by a nearby defect of the other sign. The initial-state part is from the Kohn–Sham core level in the ground state, and the screening part is the rest, which is negative where the electrons screen the hole better than at the reference. The final state is the one that an SCF with a closed shell reached, and there are no satellites, widths or intensities. Few atoms lie beside a dilute defect, so a shift doesn't show that its peak could be seen. A small v is a vacancy.", "lab_check": "This method missed its lab check, whose mark was a mean miss of 25%. On 36 shifts of a host's atom with one or two known bonds changed, r²SCAN's mean miss was 0.63 eV, or 56% of the measured shifts' mean size (59% in HSE06 and 52% in PBEsol). Of the 34 that were measured at 0.3 eV or more, it gave 33 the right sign and 1 almost no shift, but it gave the smaller shift of Si–H in silicon the wrong sign. All are lines of O, C, Si, Ge or As, so no metal's line was checked, and none was measured at a lone defect in a bulk crystal. They are of the same bond at a surface, at an interface or in a film, where its strain, screening and charge differ. Our shift was too large in 13 of the 14 where our defect was charged (mostly O–H), and too small in 15 of the 22 where it was neutral. On 6 shifts between two forms of a guest, mostly in heavily doped or implanted samples, r²SCAN's mean miss was 2.55 eV (89%), with every sign right. Most of that miss is from two shifts in SiO₂ between forms of opposite charge, which it made about 2.5 times too large.", "known_error": "In our tests in r²SCAN, a cell about twice as large moved 35 shifts at 16 charged defects by a mean 0.02 eV (1.5% of their mean size) and at most 0.08, and 12 shifts at 6 neutral ones by a mean 0.04 eV (6%) and at most 0.15, at a deep defect in silicon. A cutoff of 600 eV with harder PAW files for the light elements moved 20 shifts by a mean 0.01 eV (0.7%). Like atoms' core levels in the perfect cells differ by up to 0.04 eV, and mostly by under 0.01, so a shift of under 0.1 eV means little. Searching 61 defects again, with three times the random moves, found a lower state at 7 of their 183 stable charges (4%).", "notes": ["With one k-point, atoms that should be alike beside a deep defect in silicon can differ in their places and shifts, and the most shifted of them is the one given. This host's narrow gap probably gives it the same error.", "In our test on one pair of gas molecules, the frozen core of this PAW file for B made the B 1s shift 7% larger than all-electron ΔSCF's in PySCF."], "lines": [{"line": "B 1s", "atom": "B1", "which": "the defect's own B", "neighbours_in_r²SCAN": "3 Si at 2.08 Å and 1 Sb at 2.33 Å", "against": "the line of B_Ge(-1) in the same crystal", "shift_eV": {"r²SCAN": 0.62, "HSE06": 0.65, "PBEsol": 0.58}, "agreement_between_methods": "The three methods agree on the sign. They span 0.07 eV, or 11% of their mean size.", "parts_in_r²SCAN_eV": {"initial_state": 0.68, "screening": -0.06}, "alignment_and_images_included_in_r²SCAN_eV": 0.21, "reference_sites_in_r²SCAN": [{"neighbours": "4 Si at 2.08 to 2.09 Å"}], "shift_in_r²SCAN_in_a_cell_of_512_sites_eV": 0.62}, {"line": "Sb 3d", "atom": "Sb2", "which": "the defect's own Sb", "neighbours_in_r²SCAN": "1 B at 2.33 Å and 3 Ge at 2.64 Å", "against": "the line of Sb_Si(+1) in the same crystal", "shift_eV": {"r²SCAN": -0.29, "HSE06": -0.28, "PBEsol": -0.26}, "agreement_between_methods": "The three methods agree on the sign. They span 0.03 eV, or 11% of their mean size.", "parts_in_r²SCAN_eV": {"initial_state": -0.3, "screening": 0.01}, "alignment_and_images_included_in_r²SCAN_eV": -0.21, "reference_sites_in_r²SCAN": [{"neighbours": "4 Ge at 2.61 Å"}], "shift_in_r²SCAN_in_a_cell_of_512_sites_eV": -0.28}, {"line": "Ge 2p", "atom": "Ge8", "which": "the Ge whose bonds the defect changes most, or one of several such, which is on or near a site of its own, 2.6 Å from the nearest part of the defect", "neighbours_in_r²SCAN": "3 Si at 2.39 to 2.40 Å and 1 Sb at 2.64 Å", "against": "the line of Ge in the perfect crystal", "shift_eV": {"r²SCAN": 0.22, "HSE06": 0.23, "PBEsol": 0.2}, "agreement_between_methods": "The three methods agree on the sign. They span 0.03 eV, or 14% of their mean size.", "parts_in_r²SCAN_eV": {"initial_state": 0.26, "screening": -0.04}, "alignment_and_images_included_in_r²SCAN_eV": 0.0, "reference_sites_in_r²SCAN": [{"neighbours": "4 Si at 2.40 Å", "Bader_charge_e": -0.35}], "shift_in_r²SCAN_in_a_cell_of_512_sites_eV": 0.22}], "structure_in_r²SCAN": {"shape": "One B lies on a 4-fold site of Ge, with 3 Si at 2.08 Å and 1 Sb at 2.33 Å. One Sb lies on a 4-fold site of Si, with 1 B at 2.33 Å and 3 Ge at 2.64 Å. Those two atoms are 2.33 Å apart.", "largest_force_eV_per_Å": 0.02, "triplet_above_the_closed_shell_at_this_structure_and_k_point_eV": 1.1, "nearest_and_most_shifted_atoms": {"columns": "atom, x, y and z (Å from the defect's middle), and initial-state shift (eV; B 1s, Ge 2p, Sb 3d and Si 2p) from its own site in the perfect crystal, or for one of the defect's own atoms from its reference. The initial-state shifts of Ge are rough here, with the d shell frozen, which has moved them by up to 0.6 eV, or more than their size", "rows": ["B1 0.672 -0.672 0.672 +0.68", "Sb2 -0.672 0.672 -0.672 -0.30", "Si3 1.811 0.638 1.811 -0.05", "Si4 1.811 -1.811 -0.638 -0.05", "Si5 -0.638 -1.811 1.811 -0.05", "Ge6 -2.281 2.282 0.657 +0.29", "Ge7 0.658 2.282 -2.281 +0.29", "Ge8 -2.281 -0.657 -2.281 +0.29", "Ge9 0.560 -3.299 3.299 -0.09", "Ge10 3.299 -0.559 3.299 -0.09", "Ge11 3.299 -3.299 0.559 -0.09", "Ge12 -2.140 -0.579 3.280 +0.00", "Ge13 3.280 2.141 0.579 +0.00", "Ge14 3.280 -0.579 -2.140 +0.00", "Ge15 0.579 2.141 3.280 +0.00", "Ge16 -2.140 -3.280 0.579 +0.00", "Si17 -0.840 3.608 -3.608 +0.10", "Si18 -3.607 0.840 -3.608 +0.10", "Si19 -3.607 3.608 -0.840 +0.10", "Si20 1.953 -1.953 4.715 -0.09", "Si21 1.954 -4.715 1.953 -0.09"]}, "references": {"B_Ge(-1)": "One B lies on a 4-fold site of Ge, with 4 Si at 2.08 to 2.09 Å.", "Sb_Si(+1)": "One Sb lies on a 4-fold site of Si, with 4 Ge at 2.61 Å."}, "primitive_cell_Å": ["2.7734 -2.7734 0.0000", "-2.7734 0.0000 -2.7734", "2.7734 2.7734 0.0000"], "supercell_matrix": [[3, 6, 3], [3, 0, 3], [3, 0, -3]], "nearest_image_Å": 16.6}, "run_times": ["r²SCAN relaxation in VASP, with core levels and a triplet's single point, 3 runs (216 atoms): 931 to 1,499 s each on 16 vCPUs (AMD EPYC, Intel Xeon).", "r²SCAN relaxation of the perfect cell in VASP, with core levels (216 atoms): 697 s on 16 vCPUs (AMD EPYC).", "r²SCAN single point in VASP, and its Bader charges in critic2, 4 runs (216 atoms): 751 to 877 s each on 16 vCPUs (AMD EPYC).", "r²SCAN single points without a core hole and with each, in VASP, from a semilocal warm-up, 5 runs (216 atoms): 723 to 1,602 s each on 16 vCPUs (AMD EPYC, Intel Xeon).", "HSE06 single point without a core hole, in VASP, from a semilocal warm-up, 6 runs (216 atoms): 1,631 to 2,863 s each on 16 vCPUs (AMD EPYC, Intel Xeon).", "HSE06 single point with a core hole, in VASP, from a semilocal warm-up, 6 runs (216 atoms): 1,347 to 3,401 s each on 16 vCPUs (AMD EPYC, Intel Xeon).", "PBEsol single points without a core hole and with each, in VASP, from a semilocal warm-up, 5 runs (216 atoms): 280 to 899 s each on 16 vCPUs (AMD EPYC, Intel Xeon).", "PBEsol single point without a core hole, in VASP, from a semilocal warm-up (216 atoms): 227 s on 16 vCPUs (Intel Xeon).", "r²SCAN relaxation in VASP, with core levels and a triplet's single point, 3 runs (512 atoms): 4,071 to 5,633 s each on 32 vCPUs (AMD EPYC).", "r²SCAN relaxation of the perfect cell in VASP, with core levels (512 atoms): 1,633 s on 32 vCPUs (Intel Xeon).", "r²SCAN single points without a core hole and with each, in VASP, from a semilocal warm-up, 5 runs (512 atoms): 3,145 to 5,682 s each on 32 vCPUs (AMD EPYC, Intel Xeon)."]}